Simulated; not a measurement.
{"formula": "CsFeCl4", "space_group": "Pnma", "property": "refractive index and optical absorption", "method": {"name": "r²SCAN+U+rVV10 by independent particles, moved to HSE06's gap, without excitons, local fields, phonons or spin–orbit coupling", "program": "dft", "known_error": "We have no test on magnets, and in our tests on 54 other crystals with direct gaps over 1.2 eV, it missed the refractive index measured below the gap by 3% on average."}, "notes": ["In a magnet one shift for all transitions is crude, and those within an ion's own shell, which colour many such crystals, are missing.", "The onsets share the error of HSE06's gap. In our tests on 44 magnetic insulators of 3d metals, HSE06 missed the measured gap, mostly an edge of absorption, by 0.7 eV on average, and was usually too wide.", "The remaining notes are on the crystal's structure and ground state.", "In our tests on five chlorides and bromides, the gap in r²SCAN with a U was up to 1.5 eV too narrow.", "r²SCAN+U+rVV10 can choose the wrong magnetic order, or give one to a crystal that really has none."], "values": {"refractive_index_at_long_wavelengths": 1.73, "electronic_permittivity": 2.99, "refractive_index_at_589_nm": 1.78, "refractive_index_at_589_nm_by_polarisation": {"along a": 1.79, "along b": 1.77, "along c": 1.78}, "birefringence_at_long_wavelengths": 0.018, "birefringence_at_589_nm": 0.02, "abbe_number": 18, "onset_of_direct_absorption_at_1_per_μm_eV": 3.8, "onset_above_band_gap_eV": 0.09, "onset_of_direct_absorption_at_10_per_μm_eV": 3.95, "direct_absorption_at_589_nm_per_μm": 0, "efficiency_of_an_ideal_solar_cell_0.5_μm_thick_by_direct_absorption_percent": 0.3}, "structure": {"cell": {"a": 11.643, "b": 7.02, "c": 9.254}, "sites": [["Cs", "4c", 0.1796, 0.25, 0.173], ["Fe", "4c", 0.0726, 0.25, 0.6926], ["Cl", "4c", 0.2281, 0.25, 0.5567], ["Cl", "4c", 0.4111, 0.25, 0.9311], ["Cl", "8d", 0.0824, -0.0013, 0.8353]], "relaxed_in": "r²SCAN+U+rVV10 (U = 2.5 eV on Fe)", "starting_structure": "a measured one from the Crystallography Open Database"}, "ground_state": {"method": "r²SCAN+U+rVV10", "program": "dft", "energy_above_hull_meV_per_atom": 9, "magnetic_order": "antiferromagnetic"}, "notes_on_the_results": {"notes": ["Every transition is moved up by 0.87 eV, which makes the least direct gap 3.70 eV, as in HSE06. That is also its band gap.", "The transition across r²SCAN+U+rVV10's least direct gap, at Γ, is weak: its Kane energy 2|p|²/m is 0.03 eV, as a mean over polarisations (0.00 along a, 0.10 along b and 0.00 along c). That is summed over the 2 transitions within about 0.03 eV of the lowest. The first transition at that point whose mean Kane energy is 1 eV or more lies 2.38 eV higher.", "The polarisations' onsets lie close together: their spread, from where one reaches 1 per μm to where all do, is 0.06 eV.", "Up to 11 eV, the mean ε₂, smoothed, has 5 peaks, of which the lowest in energy and the most prominent are 3.4 at 4.2 eV, 1.5 at 6.0 eV, 2.0 at 7.0 eV and 3.1 at 9.7 eV."]}, "run_times": {"this_property": ["HSE06 single point with band energies (24 atoms, 12 k-points, bands at 6 k-points, spin-polarised): 92 s on 32 vCPUs (AMD EPYC).", "r²SCAN+U+rVV10 single point with independent-particle optics, 2 runs (24 atoms, 48 k-points, spin-polarised): 2.4 min (1 k-point for the optics, 74 empty bands) and 27 min (151 empty bands) on 16 vCPUs (AMD EPYC).", "Together these used 8.6 vCPU-hours."]}}